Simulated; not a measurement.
{"formula": "ScCoP", "space_group": "P2_1/m", "property": "electric field gradients and quadrupole couplings", "method": {"name": "r²SCAN", "program": "dft", "known_error": "In our tests on 74 crystals, none a known magnet or with a U, 83 quadrupole couplings lay typically 10% from the measured ones, but small ones can be far off, and in four salts with nearly degenerate d orbitals Fe's Mössbauer splittings were mostly 1.6 to 3 times too large."}, "notes": ["The gradients are for atoms at rest. Vzz is the tensor's principal value of largest size. A coupling is the size of eQVzz/h, for the isotope's tabulated quadrupole moment Q (Stone, IAEA, INDC(NDS)-0833, 2021). A site's number counts its element's sites in the structure's order.", "The gradients are those of the magnetic state, whose order, uneven filling of the orbitals or slight distortion can give a site a gradient or an asymmetry that the structure's symmetry forbids. Where it makes a site's atoms differ, the largest is given. An NQR line leaves out the hyperfine field of that order, which would split it.", "The remaining notes are on the crystal's structure and ground state.", "r²SCAN puts the magnetic metals Cr, Fe and Co too low in energy beside many of their compounds, so one that has been made can seem unstable, most of all where that element is among its competing phases.", "r²SCAN can give a metal moments that are too large, or that the real one lacks, and can choose the wrong order."], "caution": "Some of these results are doubtful; see the notes after them.", "values": {"sites": {"Sc1": {"Vzz_1e21_V_per_m2": -1.52, "asymmetry": 0.57, "Vzz_axis": "along c", "isotope": "45Sc", "quadrupole_coupling_size_MHz": 8.09, "highest_NQR_line_MHz": 1.67}, "Sc2": {"Vzz_1e21_V_per_m2": 0.52, "asymmetry": 0.79, "Vzz_axis": "towards a neighbouring P", "isotope": "45Sc", "quadrupole_coupling_size_MHz": 2.78, "highest_NQR_line_MHz": 0.556}, "Sc3": {"Vzz_1e21_V_per_m2": -0.82, "asymmetry": 0.25, "Vzz_axis": "towards a neighbouring P", "isotope": "45Sc", "quadrupole_coupling_size_MHz": 4.36, "highest_NQR_line_MHz": 0.928}, "Co1": {"Vzz_1e21_V_per_m2": 3.12, "asymmetry": 0.25, "isotope": "59Co", "quadrupole_coupling_size_MHz": 31.7, "highest_NQR_line_MHz": 6.76}, "Co2": {"Vzz_1e21_V_per_m2": 4.98, "asymmetry": 0.66, "isotope": "59Co", "quadrupole_coupling_size_MHz": 50.6, "highest_NQR_line_MHz": 10.3}, "Co3": {"Vzz_1e21_V_per_m2": 2.69, "asymmetry": 0.83, "isotope": "59Co", "quadrupole_coupling_size_MHz": 27.3, "highest_NQR_line_MHz": 5.43}, "P1": {"Vzz_1e21_V_per_m2": -2.56, "asymmetry": 0.62}, "P2": {"Vzz_1e21_V_per_m2": -2.66, "asymmetry": 0.19}, "P3": {"Vzz_1e21_V_per_m2": 2.31, "asymmetry": 0.24}}}, "structure": {"cell": {"a": 6.209, "b": 3.727, "c": 10.645, "beta": 89.93}, "sites": [["Sc", "2e", 0.0108, 0.25, 0.2026], ["Sc", "2e", 0.5108, 0.25, 0.1256], ["Sc", "2e", 0.6589, 0.25, 0.4231], ["Co", "2e", 0.0118, 0.25, 0.5873], ["Co", "2e", 0.1502, 0.25, 0.961], ["Co", "2e", 0.6521, 0.25, 0.7056], ["P", "2e", 0.2239, 0.25, 0.4092], ["P", "2e", 0.2771, 0.25, 0.75], ["P", "2e", 0.7809, 0.25, 0.9263]], "relaxed_in": "r²SCAN", "starting_structure": "a calculated one from the Alexandria database"}, "ground_state": {"method": "r²SCAN", "program": "dft", "energy_above_hull_meV_per_atom": 25, "magnetic_order": "ferromagnetic"}, "notes_on_the_results": {"notes": ["At Co1, Co2, Co3, P1, P2 and P3, a coarser mesh of k-points may change the gradient by up to a quarter, or by 0.04 × 10²¹ V/m² where it is small.", "Where the asymmetry is near 1, Vzz's sign and axis say little.", "The remaining notes are on the crystal's structure and ground state.", "The crystal lies 25 meV per atom above another structure of this formula, one from the Materials Project in space group Pnma."]}, "run_times": {"this_property": ["r²SCAN single point with electric field gradients, 2 runs (18 atoms, spin-polarised): 90 s (336 k-points) and 4.2 min (720 k-points) on 16 vCPUs (Intel Xeon)."]}}